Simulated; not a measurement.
{"formula": "Zr2I5Cl", "space_group": "Amm2", "property": "spin–orbit splittings at the band edges", "method": {"name": "r²SCAN with spin–orbit coupling", "program": "dft", "known_error": "In our tests on 11 semiconductors with no atom heavier than tellurium, r²SCAN's split-off energies were typically 5% under the measured ones (in Carrier and Wei, arXiv:cond-mat/0403409), while its gaps are usually too narrow, and its spin splittings have had only one test against measurement (Sakano et al., arXiv:1205.3005)."}, "notes": ["The bands, and so the gap, were made self-consistent with spin–orbit coupling, with no atom moved.", "Coordinates of k are in the reciprocal axes of the conventional cell."], "caution": "Some of these results are doubtful; see the notes after them.", "structure": {"cell": {"a": 6.509, "b": 12.687, "c": 7.195}, "sites": [["Zr", "4c", 0.2668, 0, 0], ["I", "2a", 0, 0, 0.3268], ["I", "4d", 0, 0.158, 0.8223], ["I", "4e", 0.5, 0.1694, 0.1627], ["Cl", "2b", 0.5, 0, 0.7158]], "relaxed_in": "r²SCAN+rVV10", "starting_structure": "a calculated one from the Open Quantum Materials Database"}, "values": {"r²SCAN_gap_without_the_coupling_eV": 0.21, "r²SCAN_gap_with_the_coupling_eV": 0.2, "valence_top_at": "zone-boundary point k = (0.5, 1, 0)", "conduction_bottom_at": "zone-boundary point k = (0, 1, 0)", "valence_spin_splitting_meV": 0, "valence_spin_splitting_coefficient_α_eV_Å": 0.1, "conduction_spin_splitting_meV": 0, "conduction_spin_splitting_coefficient_α_eV_Å": "under 0.05"}, "ground_state": {"method": "r²SCAN+rVV10", "program": "dft", "energy_above_hull_meV_per_atom": 10, "magnetic_order": "none"}, "notes_on_the_results": {"notes": ["r²SCAN's gap with the coupling, 0.20 eV, is well under HSE06's with spin–orbit coupling, 0.71, which can make the spin splittings many times too large.", "Without the coupling, neither edge is a threefold level that lies clear of the other bands, so no split-off energy is given.", "Spins at the valence edge: the band's two branches lie within 1 meV of each other. Near the zone-boundary point k = (0.5, 1, 0) they part by 2αk, with a linear coefficient α of 0.10 eV Å along [1 0 0], under 0.05 along [0 1 0], and next to nothing at right angles to both. The spins mix Rashba's pattern with Dresselhaus's. Their component along any one axis makes up at most 88% of their squared length, with each direction of k weighted by its splitting squared. Rashba's pattern makes up 18% of the spins' squared length, with the same weights.", "Spins at the conduction edge: the band's two branches lie within 1 meV of each other. Near the zone-boundary point k = (0, 1, 0) they have no splitting that is linear in k, or one with a coefficient under 0.05 eV Å. The fit gives about 0.031, which is too small to be resolved here.", "The remaining notes are on the crystal's structure and ground state.", "In r²SCAN+rVV10, a gap as narrow as this crystal's is often half the real one, or less."]}, "run_times": {"this_property": ["r²SCAN single point, 2 runs (8 atoms): 9 s (36 k-points) and 16 s (128 k-points) on 4 vCPUs (Intel Xeon).", "r²SCAN single point with band energies (8 atoms, 96 k-points, bands at 84 k-points): 13 s on 16 vCPUs (Intel Xeon).", "r²SCAN single point with band energies (8 atoms, 96 k-points, bands at 14 k-points): 18 s on 4 vCPUs (Intel Xeon).", "r²SCAN+SOC single point with band energies (8 atoms, 60 k-points, with a search for the band edges over many further k-points): 59 s on 16 vCPUs (Intel Xeon).", "Together these used 22 vCPU-minutes."]}}